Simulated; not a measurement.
{"formula": "C7H15NO10Zn", "space_group": "P-1", "property": "spin–orbit splittings at the band edges", "method": {"name": "r²SCAN with spin–orbit coupling", "program": "dft", "known_error": "In our tests on 11 semiconductors with no atom heavier than tellurium, r²SCAN's split-off energies were typically 5% under the measured ones (in Carrier and Wei, arXiv:cond-mat/0403409), while its gaps are usually too narrow, and its spin splittings have had only one test against measurement (Sakano et al., arXiv:1205.3005)."}, "notes": ["The bands, and so the gap, were made self-consistent with spin–orbit coupling, with no atom moved.", "The crystal has an inversion, which with time reversal keeps every level twofold, so no band's spins are split.", "Coordinates of k are in the reciprocal axes of the conventional cell.", "The remaining notes are on the crystal's structure and ground state.", "In a crystal of molecules, the gap in r²SCAN+rVV10 was typically 35 to 45% narrower than by G₀W₀ in our tests."], "structure": {"cell": {"a": 6.729, "b": 8.153, "c": 11.359, "alpha": 107.75, "beta": 98.26, "gamma": 101.61}, "sites": [["N", "2i", 0.0809, 0.3638, 0.236], ["H", "2i", 0.0152, 0.2666, 0.7622], ["H", "2i", -0.0003, 0.7001, 0.9575], ["H", "2i", -0.001, 0.7193, 0.3717], ["H", "2i", 0.1092, 0.8721, 0.5901], ["H", "2i", 0.2671, 0.555, 0.0325], ["H", "2i", 0.274, 0.7624, 0.1071], ["H", "2i", 0.301, 0.2966, 0.9416], ["H", "2i", 0.3234, 0.0673, 0.8032], ["H", "2i", 0.3358, 0.4151, 0.8553], ["H", "2i", 0.3604, 0.09, 0.2807], ["H", "2i", 0.3536, 0.5074, 0.6889], ["H", "2i", 0.3892, 0.1461, 0.5378], ["H", "2i", 0.4896, 0.3482, 0.1775], ["H", "2i", 0.4918, 0.0517, 0.6222], ["H", "2i", 0.4792, 0.7607, 0.5967], ["Zn", "2i", 0.308, 0.6108, 0.2851], ["C", "2i", 0.0302, 0.7421, 0.8785], ["C", "2i", 0.0534, 0.3158, 0.3366], ["C", "2i", 0.0912, 0.838, 0.6735], ["C", "2i", 0.1753, 0.9013, 0.8979], ["C", "2i", 0.1892, 0.4398, 0.4618], ["C", "2i", 0.2083, 0.9471, 0.7924], ["C", "2i", 0.2844, 0.0247, 0.0294], ["O", "2i", 0.0833, 0.7604, 0.3178], ["O", "2i", 0.169, 0.4021, 0.559], ["O", "2i", 0.2385, 0.3725, 0.9031], ["O", "2i", 0.2922, 0.649, 0.116], ["O", "2i", 0.2674, 0.9687, 0.1201], ["O", "2i", 0.3155, 0.577, 0.4614], ["O", "2i", 0.3822, 0.1797, 0.0406], ["O", "2i", 0.4167, 0.1246, 0.3723], ["O", "2i", 0.4444, 0.1604, 0.6256], ["O", "2i", 0.462, 0.5261, 0.7643]], "relaxed_in": "r²SCAN+rVV10", "starting_structure": "a measured one from the Crystallography Open Database"}, "values": {"r²SCAN_gap_without_the_coupling_eV": 3.4, "r²SCAN_gap_with_the_coupling_eV": 3.4, "valence_top_at": "near k = (0.21, 0.33, 0)", "conduction_bottom_at": "zone-boundary point k = (0.5, −0.5, 0)", "valence_spin_splitting_meV": 0, "valence_spin_splitting_coefficient_α_eV_Å": 0, "conduction_spin_splitting_meV": 0, "conduction_spin_splitting_coefficient_α_eV_Å": 0}, "ground_state": {"method": "r²SCAN+rVV10", "program": "dft", "energy_above_hull_meV_per_atom": 84, "magnetic_order": "none"}, "notes_on_the_results": {"notes": ["Without the coupling, neither edge is a threefold level that lies clear of the other bands, so no split-off energy is given.", "The remaining notes are on the crystal's structure and ground state.", "Its volume ends 7% smaller than in the measured structure from which it began. The calculation leaves out thermal and zero-point expansion."]}, "run_times": {"this_property": ["r²SCAN single point, 2 runs (68 atoms): 12 s (24 k-points) and 34 s (72 k-points) on 16 vCPUs (Intel Xeon).", "r²SCAN single point with band energies, 3 runs (68 atoms, 24 k-points): from 17 s (bands at 77 k-points) to 38 s (bands at 110 k-points) on 16 vCPUs, summing to 75 s.", "r²SCAN+SOC single point with band energies (68 atoms, 24 k-points, with a search for the band edges over many further k-points): 53 s on 16 vCPUs (Intel Xeon).", "Together these used 46 vCPU-minutes."]}}